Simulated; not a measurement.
{"formula": "Ba2CaInTe5", "space_group": "Cmc2_1", "property": "orbital make-up of the electronic states", "method": {"name": "r²SCAN+rVV10, with Löwdin's projections of the states", "program": "our DFT code", "known_error": "In our tests on 61 crystals, our DFT code and VASP agreed within 0.05 eV on a centre and 1 point on a share nine times in ten, but another choice of orbitals often changes a share by 10 to 60% of itself, and typically moves a centre by 0.1 eV, or by 0.3 for an early metal's d and 0.7 for a metal's p."}, "notes": ["Our DFT code projects the states on free atoms' orbitals, made orthogonal by Löwdin's method, and our own script averages over energy, so counts and shares are approximate.", "A shell's centre is the mean energy of the middle 80% of its filled states, over all its element's atoms, and its marks are the means around their 10% and 90% points. Its count includes its share of the bonds, so a formally empty shell has one too.", "Energies are from the Fermi level, and states are counted down to −17 eV. A shell may have gaps between its marks, so its centre is a mean and needn't be a level. Weight in a distant band can pull a mark far out, and the centre too.", "Densities of states are of both spins, and are converged to about 5%, except beside narrow peaks and in dips. Those at the Fermi level are averaged over about 0.1 eV, so beside a steep edge they take in its tail.", "The rest of the states lies in shells that aren't named, such as most elements' outer s, or in no orbital, as between the atoms. Most metals' empty p shells aren't projected on, so their neighbours' counts and shares take in part of that weight.", "The empty d shells of Ba and Ca are projected on for the shares, and not for the counts.", "The d shells of Ba and Ca are wide enough to take in part of the neighbours' states, so their weight at the Fermi level can be too high.", "These states are calculated without spin–orbit coupling, which would split Ba 5p, In 5p and Te 5p."], "structure": {"cell": {"a": 4.595, "b": 20.158, "c": 14.097}, "sites": [["Ba", "4a", 0, 0.1199, 0], ["Ba", "4a", 0, 0.1278, 0.3659], ["Ca", "4a", 0, 0.2098, 0.6698], ["In", "4a", 0, 0.4389, 0.2513], ["Te", "4a", 0, 0.0483, 0.634], ["Te", "4a", 0, 0.2978, 0.0196], ["Te", "4a", 0, 0.3072, 0.3268], ["Te", "4a", 0, 0.3628, 0.68], ["Te", "4a", 0, 0.4969, 0.9228]], "relaxed_in": "r²SCAN+rVV10", "starting_structure": "a calculated one from the Alexandria database"}, "values": {"filled_shells": {"Ba 5p": {"electrons_per_atom": 6.0, "centre_eV": -12.6, "lower_mark_eV": -12.8, "upper_mark_eV": -12.0}, "In 5s": {"electrons_per_atom": 1.1, "centre_eV": -5.71, "lower_mark_eV": -10.7, "upper_mark_eV": -3.5}, "In 5p": {"electrons_per_atom": 1.8, "centre_eV": null, "lower_mark_eV": null, "upper_mark_eV": -1.1}, "Te 5s": {"electrons_per_atom": 1.8, "centre_eV": -9.86, "lower_mark_eV": -11.1, "upper_mark_eV": -8.3}, "Te 5p": {"electrons_per_atom": 4.9, "centre_eV": -1.31, "lower_mark_eV": -3.1, "upper_mark_eV": -0.3}}, "states_at_the_fermi_level_per_eV_per_atom": 0.53, "mean_states_per_eV_per_atom_in_ranges_from_the_fermi_level": {"−1.5 to 0 eV": 1.21, "−0.3 to 0 eV": 0.81, "0 to 0.3 eV": 0.35, "0 to 1.5 eV": 0.076}, "shares_at_the_fermi_level_percent": {"Te 5p": 90, "Ba 5d": 4, "Ca 3d": 2, "In 5p": 1, "Te 5s": 1, "the rest": 2}, "states_at_the_fermi_level_per_eV_per_atom_of_its_element": {"Ba 5d": 0.1, "Ca 3d": 0.1, "In 5s": 0.008, "In 5p": 0.061, "Te 5s": 0.006, "Te 5p": 0.85}}, "ground_state": {"method": "r²SCAN+rVV10", "program": "our DFT code", "energy_above_hull_meV_per_atom": 84, "magnetic_order": "none"}, "notes_on_the_results": {"notes": ["Part of In 5p lies far down, among the s bands, which pull its lower mark down to −10.5 eV, and can pull its centre too, which comes out at −4.21 eV, so neither is given as a value.", "Within 1.5 eV of the Fermi level the density of states, per eV and atom and averaged over about 0.1 eV, is highest (1.76) at −0.55 eV. It stays above half of that from −1.43 to −0.18 eV. Unaveraged, it is under 0.002, as in a gap or a very light band, from about +0.43 to +1.33 eV."]}, "run_times": {"this_property": ["Our DFT code, r²SCAN+rVV10 single point with density of states, 2 runs (18 atoms, 192 k-points, 1,125-point k-mesh for the density of states): 6.2 to 6.3 min each on 16 vCPUs (Intel Xeon).", "Of these, the runs added for the analysis of the shells (methods run: r²SCAN+rVV10) used 1.7 vCPU-hours.", "Of these, the runs added for the analysis of the Fermi level (methods run: r²SCAN+rVV10) used 1.7 vCPU-hours.", "A calculation may also rest on runs that weren't added for it."]}}